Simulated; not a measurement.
{"formula": "MgSn(SO4)2", "space_group": "C2/m", "property": "electronic permittivity and Born charges", "method": {"name": "HSE06 perturbation theory, with the ions held, on the structure from r²SCAN", "program": "dft", "known_error": "In our tests of HSE06 on 19 crystals without moments, the electronic permittivity was typically 2% from the measured one, and at worst 35% too low."}, "notes": ["The indices and the reflectance, at normal incidence, hold well below the gap and above the vibrations, and the polarisability is by Clausius and Mossotti's relation. A single permittivity is a mean over directions, and the single index and the reflectance follow from the mean electronic permittivity. The principal indices are listed lowest first, and the birefringence is their spread.", "Tensors have x along a and y in the plane of a and b, and a Born tensor is that of the atom at its site's listed position, with a row for each direction of the field. An element's sites are numbered in the structure's order.", "The structure's stability wasn't tested in HSE06.", "The values leave out spin–orbit coupling.", "The remaining notes are on the crystal's structure and ground state.", "The gap in r²SCAN is typically 20 to 30% too narrow, by our tests."], "values": {"electronic_permittivity": 2.9, "refractive_index": 1.7, "principal_refractive_indices": [1.686, 1.696, 1.722], "birefringence": 0.036, "reflectance_below_the_gap": 0.067, "electronic_polarisability_Å3_per_formula_unit": 14.5, "electronic_permittivity_tensor": [[2.85, 0, 0.02], [0, 2.97, 0], [0.02, 0, 2.87]], "born_charges_e": [{"site": "Mg", "mean": 2.44, "tensor": [[2.35, 0, -0.28], [0, 2.24, 0], [0.36, 0, 2.73]]}, {"site": "Sn", "mean": 3.39, "tensor": [[3.3, 0, 0.17], [0, 3.27, 0], [-0.43, 0, 3.61]]}, {"site": "S", "mean": 3.86, "tensor": [[3.62, 0, -0.38], [0, 4.43, 0], [0.57, 0, 3.54]]}, {"site": "O1", "mean": -1.52, "tensor": [[-1.81, 0, -0.62], [0, -1.02, 0], [-0.94, 0, -1.73]]}, {"site": "O2", "mean": -1.67, "tensor": [[-2.01, 0, 0.85], [0, -1.2, 0], [0.61, 0, -1.8]]}, {"site": "O3", "mean": -1.8, "tensor": [[-1.31, -0.86, 0.1], [-0.84, -2.48, -0.28], [-0.1, -0.23, -1.59]]}]}, "structure": {"cell": {"a": 8.174, "b": 5.226, "c": 7.344, "beta": 92.96}, "sites": [["Mg", "2a", 0, 0, 0], ["Sn", "2c", 0, 0, 0.5], ["S", "4i", 0.3643, 0, 0.223], ["O", "4i", 0.2382, 0, 0.0764], ["O", "4i", 0.2991, 0, 0.4071], ["O", "8j", 0.0307, 0.2678, 0.7925]], "relaxed_in": "r²SCAN", "starting_structure": "a calculated one from the Alexandria database"}, "ground_state": {"method": "r²SCAN", "program": "dft", "energy_above_hull_meV_per_atom": 51, "magnetic_order": "none"}, "run_times": {"this_property": ["HSE06 single point (12 atoms, 18 k-points): 4 s on 16 vCPUs (AMD EPYC).", "HSE06 DFPT permittivity and Born charges with their ground state (12 atoms, 18 k-points, further k-points of its own for the field's response): 32 s on 16 vCPUs (Intel Xeon).", "Together these used 9.6 vCPU-minutes."]}}